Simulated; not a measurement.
{"material": "amorphous SiO₂/largely crystalline HfO₂ with an oxide layer of 50% Al and 50% Dy", "family": "dipole layers between amorphous silica and largely crystalline hafnia", "design": {"dopant": "Al", "codopant": "Dy", "share": 50}, "added_cations_1e14_per_cm2": {"Al": 3.63, "Dy": 3.63}, "method": "Learned potentials made this structure. NEP89 quenched the two films, and PET-MAD relaxed them, and then, with every mass set to 25 u, melted the middle of the stack at 5000 K, held it at 3200 K for 4.5 ps, cooled it to 1400 K in 9 ps and then to 100 K, and relaxed it. r²SCAN in our DFT code at 500 eV (PAW, Γ point, dipole correction) then relaxed it for up to 12 steps, towards 0.12 eV/Å. Atoms tagged 0 stayed where the potentials put them, and those tagged 2 moved as one body. The undoped stacks' and crystalline oxides' values were calculated beforehand in our DFT code, with the same PAW files. A threshold shift is the vacuum step of a blank, which is the same stack with a layer of HfO₂, less this stack's. The learned potential is poor for open 4f shells, so it melted Y in place of Dy, and only the DFT relaxation tells the two apart. There Dy is trivalent, with its 4f electrons held in the core, so their levels are left out of the gap.", "check_against_measurements": "This method missed its check: for six elements, differences between mean shifts were 0.32 V off, where 0.25 was allowed and predicting no change gives 0.44. That supports a large change's direction, and not its size. The other quantities are unchecked. Measured with Al alone, in other stacks: +40 mV for each 10¹⁴/cm² (Suarez-Segovia et al., IEEE Electron Device Letters), and +0.12 V for 0.56 nm of its oxide (Zheng et al., IEEE Transactions on Electron Devices, 2022). Measured with Dy alone, in other stacks: about −0.25 V from a 1 nm cap, of which an unknown share reached the interface (Van Elshocht et al., Journal of Vacuum Science and Technology B 27, 209, 2009).", "limits": "There is no silicon channel, gate metal or fixed charge, and the layer was put at the interface by hand. The potentials have no explicit long-range electrostatics. PET-MAD's energies favour large dipoles more than r²SCAN's do, so it probably exaggerates differences between layers. The slab's free faces can set its gap. The melt's height is fixed by an assumed volume for each oxide, which the added thickness mostly repeats.", "note": "This is one small glass. Its step scatters from glass to glass by 0.6 to 1.2 V, depending on the layer, so only the mean of many is a prediction. A state's shares are as our DFT code divides it among the atoms, and another division would give other shares.", "caution": "Some of these results are doubtful; see the notes after them.", "zero_of_the_shifts": "The blank only adds HfO₂ to HfO₂, which should shift nothing, yet its vacuum step lies 0.26 ± 0.05 V from that of the stack with no layer, for an unknown cause. So the zero of these shifts is unsure by about that much, and those from the blank were mostly more negative than the measured ones. This layer's mean shift is negative from the blank and positive from the stack with no layer, so the calculation doesn't show which way it moves a threshold.", "threshold_shift_of_all_cells_V": {"mean": -0.203, "standard_error": 0.077, "cells": 127, "mean_from_the_stack_with_no_layer": 0.067}, "r2SCAN": {"vacuum_step_hafnia_less_silica_eV": -1.425, "slab_gap_eV": 4.514, "highest_filled_state_shares": {"O": 0.96, "Si": 0.02, "Hf": 0.0, "Dy": 0.01, "Al": 0.01}, "lowest_empty_state_shares": {"O": 0.41, "Si": 0.0, "Hf": 0.56, "Dy": 0.02, "Al": 0.01}, "threshold_shift_V": -0.404, "largest_force_left_eV_per_angstrom": 0.165, "dopants": {"Al": {"effective_coordination_number": 4.11, "oxygen_bond_angstrom": 1.776, "share_of_its_oxygens_on_Si": 0.41, "share_of_its_oxygens_on_Hf": 0.53}, "Dy": {"effective_coordination_number": 5.23, "oxygen_bond_angstrom": 2.264, "share_of_its_oxygens_on_Si": 0.32, "share_of_its_oxygens_on_Hf": 0.63}}, "Si_O_Si_bridges": 41, "oxygens_on_one_Si": 14, "O_O_bonds": 0}, "structure_from_the_learned_potentials": {"cell_angstrom": [10.5, 10.5, 29.0], "elements": "O O Si O O Si O O O O Si Si O Si O O Si Si Si O Si O O O Si Si O O O O Si Si O O O O Si O O O O O Si O Si Si O Si O O O O Si O O O O O O O O Si O Si Si Si O O Si O O O O O Hf O O O O O O Hf Hf Hf Hf O Hf Hf O O O O O O O Hf O Hf O O O O O O Hf O Hf Hf O O Hf O Hf O O O O O Hf Hf Hf O O Hf O O O Hf O O O Hf Hf O O Hf O O O O Hf Hf O O O O O Dy Al O Dy Dy Al O O O O Al O Al O O O Dy", "tags": "10011100110111100111001010010100011010000001010000110001011001111111010121122121211112211111222221211221122211222122111111112222111221221211222211111111111111111111", "positions_angstrom": [[0.221, 7.338, 13.196], [4.109, 6.675, 7.485], [1.584, 4.051, 8.008], [6.686, 10.441, 12.245], [5.157, 6.91, 11.103], [9.926, 6.295, 14.186], [2.352, 7.379, 5.732], [8.678, 5.124, 7.625], [3.37, 2.13, 9.908], [8.868, 3.378, 9.696], [1.629, 8.667, 6.452], [3.806, 7.599, 11.792], [6.256, 6.8, 16.113], [1.817, 8.646, 9.715], [4.609, 1.661, 12.534], [1.655, 8.47, 8.079], [7.398, 9.168, 8.541], [10.495, 8.617, 12.225], [8.098, 10.092, 11.509], [4.311, 4.437, 10.764], [3.836, 0.393, 6.31], [2.869, 3.189, 7.54], [0.799, 9.862, 12.936], [0.127, 3.354, 7.844], [3.253, 2.373, 13.052], [7.943, 5.652, 6.261], [7.91, 9.407, 5.441], [0.455, 8.528, 10.652], [6.96, 10.434, 7.621], [8.904, 8.941, 12.29], [5.672, 6.67, 7.905], [6.789, 10.482, 6.0], [5.194, 10.15, 5.76], [2.365, 10.18, 9.833], [2.365, 1.158, 13.707], [5.534, 3.272, 6.666], [7.729, 7.534, 16.256], [0.074, 8.82, 5.964], [6.182, 8.06, 8.6], [6.534, 6.389, 6.574], [7.602, 4.289, 5.389], [2.514, 9.981, 6.058], [3.943, 3.288, 6.311], [4.914, 0.128, 10.319], [9.007, 8.393, 6.167], [5.661, 0.977, 11.478], [3.984, 0.674, 7.915], [2.973, 6.073, 6.479], [8.116, 2.613, 7.292], [3.692, 1.853, 5.556], [8.822, 5.599, 13.23], [1.866, 4.292, 9.609], [9.042, 3.619, 8.14], [3.614, 4.779, 5.657], [7.008, 1.477, 5.356], [6.568, 4.325, 13.976], [8.846, 6.849, 5.614], [9.001, 7.001, 15.343], [2.801, 7.576, 10.456], [8.65, 8.45, 7.765], [5.913, 5.393, 8.873], [3.634, 0.618, 9.47], [9.061, 0.929, 11.496], [7.668, 4.55, 12.818], [2.979, 3.558, 10.507], [5.591, 5.431, 10.537], [3.575, 6.828, 13.204], [6.891, 4.961, 11.42], [7.038, 2.917, 6.126], [7.82, 9.642, 9.996], [1.665, 5.462, 7.23], [6.554, 2.11, 10.805], [0.46, 5.985, 23.638], [9.189, 6.074, 19.97], [2.47, 4.296, 19.578], [8.1, 7.726, 21.629], [5.379, 0.73, 21.824], [3.87, 5.339, 15.913], [8.144, 2.474, 23.583], [0.988, 0.384, 17.879], [0.454, 2.485, 23.643], [7.825, 0.789, 19.505], [2.593, 7.693, 19.429], [2.07, 4.203, 15.752], [5.081, 5.989, 18.009], [0.452, 9.487, 23.644], [6.852, 4.225, 23.211], [7.568, 7.702, 19.569], [9.25, 9.545, 19.686], [2.94, 9.391, 15.044], [8.719, 1.068, 17.658], [3.955, 6.189, 19.964], [8.1, 4.223, 21.625], [8.144, 9.471, 23.589], [5.379, 4.23, 21.821], [1.602, 7.736, 23.215], [0.129, 0.733, 21.827], [2.545, 0.714, 19.558], [2.85, 7.742, 21.628], [9.195, 2.439, 19.963], [4.049, 4.247, 18.492], [8.1, 0.722, 21.631], [5.379, 7.734, 21.823], [1.284, 4.586, 17.606], [4.993, 2.376, 18.099], [0.127, 7.735, 21.828], [4.264, 2.481, 22.11], [6.85, 7.726, 23.214], [3.757, 0.566, 17.943], [6.023, 4.158, 17.177], [1.6, 0.735, 23.218], [8.149, 5.97, 23.584], [9.515, 2.48, 22.112], [4.036, 2.219, 19.96], [5.703, 2.479, 23.638], [2.895, 9.487, 23.588], [0.689, 7.903, 18.073], [8.474, 7.311, 17.749], [7.884, 4.183, 19.514], [10.332, 6.073, 18.289], [5.283, 3.756, 15.36], [8.834, 1.002, 14.777], [4.0, 9.444, 19.944], [7.497, 0.593, 16.141], [2.85, 4.233, 21.625], [2.9, 5.985, 23.579], [2.898, 2.488, 23.587], [9.517, 5.979, 22.112], [6.65, 5.799, 19.42], [1.35, 6.006, 19.699], [1.501, 2.521, 19.429], [9.513, 9.482, 22.115], [6.849, 0.725, 23.215], [5.884, 7.971, 18.435], [5.706, 5.979, 23.635], [4.267, 5.982, 22.106], [6.678, 2.589, 19.372], [0.129, 4.23, 21.827], [3.546, 2.731, 16.518], [1.526, 9.458, 19.94], [1.605, 4.233, 23.213], [4.263, 9.483, 22.113], [5.702, 9.478, 23.641], [2.85, 0.739, 21.631], [8.573, 3.195, 12.548], [6.253, 0.453, 18.066], [6.774, 9.573, 20.068], [4.063, 7.425, 15.228], [2.546, 9.861, 13.391], [3.514, 3.516, 14.146], [10.418, 2.504, 17.867], [2.474, 0.79, 16.166], [5.405, 9.604, 18.894], [3.694, 9.165, 12.293], [0.932, 2.475, 15.695], [3.509, 7.364, 17.63], [2.307, 3.108, 11.943], [0.245, 9.475, 18.733], [9.135, 4.364, 17.964], [8.226, 2.464, 10.964], [5.973, 1.876, 15.82], [0.584, 5.351, 14.872], [7.46, 9.117, 16.006], [10.203, 1.594, 13.44]]}, "structure_after_r2SCAN": {"cell_angstrom": [10.5, 10.5, 29.0], "elements": "O O Si O O Si O O O O Si Si O Si O O Si Si Si O Si O O O Si Si O O O O Si Si O O O O Si O O O O O Si O Si Si O Si O O O O Si O O O O O O O O Si O Si Si Si O O Si O O O O O Hf O O O O O O Hf Hf Hf Hf O Hf Hf O O O O O O O Hf O Hf O O O O O O Hf O Hf Hf O O Hf O Hf O O O O O Hf Hf Hf O O Hf O O O Hf O O O Hf Hf O O Hf O O O O Hf Hf O O O O O Dy Al O Dy Dy Al O O O O Al O Al O O O Dy", "tags": "10011100110111100111001010010100011010000001010000110001011001111111010121122121211112211111222221211221122211222122111111112222111221221211222211111111111111111111", "positions_angstrom": [[0.306, 7.479, 13.129], [4.109, 6.675, 7.485], [1.584, 4.051, 8.008], [6.696, 10.492, 12.218], [5.139, 6.892, 11.061], [9.936, 6.389, 13.974], [2.352, 7.379, 5.732], [8.678, 5.124, 7.625], [3.301, 2.118, 9.919], [8.904, 3.447, 9.696], [1.629, 8.667, 6.452], [3.769, 7.546, 11.722], [6.12, 6.718, 15.523], [1.802, 8.655, 9.691], [4.736, 1.778, 12.451], [1.655, 8.47, 8.079], [7.398, 9.168, 8.541], [10.506, 8.735, 12.162], [8.102, 10.128, 11.483], [4.32, 4.413, 10.732], [3.836, 0.393, 6.31], [2.869, 3.189, 7.54], [0.812, 10.01, 12.81], [0.127, 3.354, 7.844], [3.382, 2.424, 13.028], [7.943, 5.652, 6.261], [7.91, 9.407, 5.441], [0.425, 8.587, 10.592], [6.96, 10.434, 7.621], [8.913, 9.007, 12.295], [5.672, 6.67, 7.905], [6.789, 10.482, 6.0], [5.194, 10.15, 5.76], [2.367, 10.176, 9.836], [2.547, 1.163, 13.623], [5.534, 3.272, 6.666], [7.507, 7.546, 15.823], [0.074, 8.82, 5.964], [6.182, 8.06, 8.6], [6.534, 6.389, 6.574], [7.602, 4.289, 5.389], [2.514, 9.981, 6.058], [3.943, 3.288, 6.311], [4.909, 0.142, 10.299], [9.007, 8.393, 6.167], [5.706, 1.016, 11.394], [3.984, 0.674, 7.915], [2.973, 6.073, 6.479], [8.116, 2.613, 7.292], [3.692, 1.853, 5.556], [8.938, 5.732, 12.888], [1.854, 4.295, 9.61], [9.042, 3.619, 8.14], [3.614, 4.779, 5.657], [7.008, 1.477, 5.356], [6.807, 4.436, 13.908], [8.846, 6.849, 5.614], [8.906, 7.049, 15.069], [2.759, 7.551, 10.404], [8.65, 8.45, 7.765], [5.913, 5.393, 8.873], [3.619, 0.623, 9.463], [9.063, 0.951, 11.396], [7.79, 4.636, 12.658], [2.967, 3.565, 10.51], [5.578, 5.42, 10.502], [3.476, 6.736, 13.091], [6.898, 4.952, 11.334], [7.038, 2.917, 6.126], [7.814, 9.619, 9.997], [1.665, 5.462, 7.23], [6.603, 2.098, 10.654], [0.012, 5.965, 23.242], [8.769, 6.045, 19.553], [2.043, 4.24, 19.186], [7.652, 7.706, 21.233], [4.932, 0.711, 21.428], [3.76, 5.368, 15.833], [7.696, 2.454, 23.188], [0.605, 0.365, 17.518], [0.007, 2.465, 23.247], [7.397, 0.786, 19.13], [2.096, 7.704, 19.083], [1.948, 4.163, 15.551], [4.623, 6.013, 17.881], [0.005, 9.468, 23.248], [6.404, 4.206, 22.815], [7.146, 7.769, 19.171], [8.8, 9.501, 19.305], [2.812, 9.364, 14.874], [8.377, 1.008, 17.308], [3.492, 6.183, 19.612], [7.652, 4.204, 21.23], [7.696, 9.451, 23.194], [4.931, 4.211, 21.425], [1.154, 7.716, 22.819], [-0.318, 0.713, 21.431], [2.139, 0.67, 19.19], [2.402, 7.722, 21.232], [8.772, 2.45, 19.533], [3.73, 4.196, 18.254], [7.652, 0.703, 21.235], [4.931, 7.714, 21.427], [0.956, 4.516, 17.291], [4.646, 2.319, 17.76], [-0.32, 7.716, 21.432], [3.816, 2.461, 21.714], [6.403, 7.706, 22.818], [3.475, 0.36, 17.618], [5.909, 4.302, 17.174], [1.152, 0.716, 22.822], [7.701, 5.95, 23.188], [9.067, 2.46, 21.716], [3.617, 2.128, 19.568], [5.255, 2.459, 23.242], [2.448, 9.467, 23.192], [0.274, 7.905, 17.734], [8.082, 7.307, 17.374], [7.394, 4.219, 19.02], [9.927, 6.054, 17.912], [5.415, 4.131, 15.227], [8.606, 1.107, 14.553], [3.561, 9.372, 19.582], [7.177, 0.632, 15.78], [2.403, 4.214, 21.229], [2.453, 5.966, 23.183], [2.45, 2.469, 23.191], [9.069, 5.96, 21.716], [6.222, 5.911, 19.232], [0.921, 5.967, 19.33], [1.081, 2.47, 19.085], [9.065, 9.463, 21.72], [6.401, 0.706, 22.819], [5.481, 8.007, 17.924], [5.259, 5.959, 23.239], [3.82, 5.962, 21.71], [6.257, 2.539, 19.095], [-0.319, 4.21, 21.431], [3.051, 2.631, 16.449], [1.05, 9.466, 19.601], [1.157, 4.213, 22.817], [3.815, 9.463, 21.718], [5.254, 9.459, 23.246], [2.402, 0.72, 21.236], [8.646, 3.252, 12.434], [5.901, 0.45, 17.636], [6.279, 9.584, 19.647], [3.929, 7.469, 15.065], [2.564, 9.903, 13.228], [3.673, 3.556, 14.126], [10.031, 2.496, 17.516], [2.142, 0.702, 15.903], [4.904, 9.629, 18.425], [3.727, 9.11, 12.228], [0.701, 2.5, 15.251], [3.074, 7.371, 17.339], [2.362, 3.168, 11.983], [-0.199, 9.479, 18.362], [8.765, 4.357, 17.54], [8.249, 2.469, 10.888], [5.768, 2.159, 15.668], [0.522, 5.407, 14.683], [7.187, 9.13, 15.584], [10.129, 1.728, 13.353]]}, "notes_on_the_results": {"known_limit": "Where our DFT code holds a lanthanide's 4f shell in the core, it uses pslibrary's PAW files with an added f projector. That projector was set by agreement with VASP, so a repeat in VASP isn't wholly independent. "}, "run_times": ["melt and quench of 2 cells with the learned potential PET-MAD, 64 runs (164 atoms): 2,225 to 6,183 s each on 4 vCPUs (AMD EPYC, Intel Xeon).", "r²SCAN relaxation in our DFT code, 128 runs (164 atoms): 113 to 864 s each on 16 vCPUs (AMD EPYC, Intel Xeon).", "HSE06 single point in our DFT code, 4 runs (164 atoms): 510 to 821 s each on 16 vCPUs (AMD EPYC, Intel Xeon)."]}